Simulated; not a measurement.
{"formula": "Ca3MgFe2(CO3)6", "space_group": "P-1", "property": "dielectric response", "method": {"name": "r²SCAN+U (U = 2.5 eV on Fe) finite displacements for the vibrations and the Born charges, by forces and Berry phases, and HSE06 perturbation theory for the electronic permittivity, at 0 K, in its magnetic order", "program": "dft", "known_error": "In our tests of this method on magnetic insulators in which HSE06 gave a value, most of them with a U, the electronic permittivity was typically 5% from the measured one (12 crystals, whose mean errors reached 10%), and the static one typically 7% (15, many measured at room temperature, whose mean errors reached 21%)."}, "notes": ["Perturbation theory here doesn't take r²SCAN with spin, so the electronic permittivity is HSE06's, on the same structure.", "But for a few atoms, the crystal's cell is nearly 3 copies of a smaller one. The smaller cell's bands and phonon branches are folded into this one's zone, so a gap may be direct, or a state or mode lie at Γ, only by that folding.", "The indices and the reflectance, at normal incidence, hold well below the gap and above the vibrations, and the polarisability is by Clausius and Mossotti's relation. A single permittivity is a mean over directions, and the single index and the reflectance follow from the mean electronic permittivity. The principal indices are listed lowest first, and the birefringence is their spread.", "Tensors have x along a and y in the plane of a and b, and a Born tensor is that of the atom at its site's listed position, with a row for each direction of the field. An element's sites are numbered in the structure's order.", "The listed frequencies are harmonic, at Γ and transverse, with each degenerate set given once. Stability away from Γ wasn't calculated.", "The remaining notes are on the crystal's structure and ground state.", "In our tests on oxides, the gap in r²SCAN with a U missed measured ones by 0.5 eV on average, and was about as often too wide as too narrow.", "r²SCAN+U can choose the wrong magnetic order, or give one to a crystal that really has none.", "With a U, an order of the d orbitals can distort a crystal far more than it really does."], "structure": {"cell": {"a": 4.811, "b": 4.83, "c": 16.095, "alpha": 90.37, "beta": 90.38, "gamma": 119.43}, "sites": [["Ca", "1a", 0, 0, 0], ["Ca", "2i", 0.3283, 0.6633, 0.3364], ["Mg", "1b", 0, 0, 0.5], ["Fe", "2i", 0.3361, 0.6682, 0.832], ["C", "2i", 0.0057, 0.0015, 0.7542], ["C", "2i", 0.3341, 0.6657, 0.09], ["C", "2i", 0.3366, 0.6687, 0.575], ["O", "2i", 0.0298, 0.7467, 0.7545], ["O", "2i", 0.0571, 0.6423, 0.0884], ["O", "2i", 0.0923, 0.3882, 0.5762], ["O", "2i", 0.2592, 0.275, 0.7527], ["O", "2i", 0.2705, 0.0201, 0.2477], ["O", "2i", 0.2988, 0.9143, 0.5762], ["O", "2i", 0.3603, 0.412, 0.09], ["O", "2i", 0.3804, 0.2955, 0.4242], ["O", "2i", 0.4136, 0.0601, 0.9115]], "relaxed_in": "r²SCAN+U (U = 2.5 eV on Fe)", "starting_structure": "a calculated one from the Materials Project"}, "values": {"static_permittivity": 7.89, "electronic_permittivity": 2.76, "ionic_permittivity": 5.13, "refractive_index": 1.66, "principal_refractive_indices": [1.531, 1.719, 1.724], "birefringence": 0.192, "reflectance_below_the_gap": 0.062, "electronic_polarisability_Å3_per_formula_unit": 28.7, "static_permittivity_tensor": [[8.71, -0.12, 0.21], [-0.12, 8.27, 0.07], [0.21, 0.07, 6.7]], "electronic_permittivity_tensor": [[2.97, 0, 0.01], [0, 2.95, 0], [0.01, 0, 2.35]], "born_charges_e": [{"site": "Ca1", "mean": 2.49, "tensor": [[2.49, -0.17, 0], [0.18, 2.47, -0.01], [-0.01, 0, 2.51]]}, {"site": "Ca2", "mean": 2.49, "tensor": [[2.48, -0.18, 0.01], [0.19, 2.47, -0.01], [0, -0.01, 2.52]]}, {"site": "Mg", "mean": 2.3, "tensor": [[2.35, 0.25, 0.02], [-0.24, 2.36, -0.01], [0, 0, 2.19]]}, {"site": "Fe", "mean": 2.37, "tensor": [[2.58, 0.16, 0.18], [-0.33, 2.45, -0.04], [0.14, -0.01, 2.08]]}, {"site": "C1", "mean": 2.34, "tensor": [[3.37, -0.16, 0.04], [0.16, 3.32, -0.02], [0.05, -0.05, 0.32]]}, {"site": "C2", "mean": 2.33, "tensor": [[3.36, -0.16, 0.03], [0.16, 3.32, -0.02], [0.05, -0.05, 0.32]]}, {"site": "C3", "mean": 2.22, "tensor": [[3.1, 0.08, -0.01], [-0.07, 3.11, 0], [-0.01, 0, 0.43]]}, {"site": "O1", "mean": -1.62, "tensor": [[-1.79, 0.73, -0.27], [0.64, -2.17, -0.08], [-0.22, -0.08, -0.89]]}, {"site": "O2", "mean": -1.57, "tensor": [[-2.63, -0.09, -0.04], [-0.18, -1.23, 0.24], [-0.06, 0.21, -0.85]]}, {"site": "O3", "mean": -1.54, "tensor": [[-1.45, -0.52, 0.18], [-0.46, -2.24, 0], [0.14, -0.05, -0.93]]}, {"site": "O4", "mean": -1.58, "tensor": [[-1.48, -0.48, 0.19], [-0.56, -2.38, -0.12], [0.17, -0.07, -0.88]]}, {"site": "O5", "mean": -1.57, "tensor": [[-2.63, -0.08, -0.05], [-0.17, -1.23, 0.24], [-0.07, 0.21, -0.85]]}, {"site": "O6", "mean": -1.54, "tensor": [[-1.61, 0.55, -0.11], [0.61, -2.07, -0.15], [-0.12, -0.09, -0.93]]}, {"site": "O7", "mean": -1.61, "tensor": [[-1.79, 0.73, -0.27], [0.65, -2.16, -0.08], [-0.22, -0.08, -0.89]]}, {"site": "O8", "mean": -1.53, "tensor": [[-2.44, -0.13, -0.08], [-0.06, -1.23, 0.16], [-0.02, 0.15, -0.93]]}, {"site": "O9", "mean": -1.58, "tensor": [[-1.47, -0.48, 0.19], [-0.55, -2.38, -0.12], [0.17, -0.07, -0.88]]}], "infrared_active_frequencies_cm-1": [72, 74, 120, 125, 134, 138, 142, 150, 160, 172, 200, 206, 211, 217, 248, 258, 261, 283, 294, 297, 300, 318, 333, 352, 359, 395, 428, 691, 714, 717, 723, 723, 726, 855, 864, 878, 1094, 1095, 1104, 1387, 1398, 1427, 1427, 1442, 1449], "permittivity_that_each_adds": [0.0, 0.0, 0.08, 0.15, 0.11, 0.54, 0.75, 0.73, 0.04, 0.0, 0.01, 0.04, 0.13, 0.2, 0.01, 0.07, 0.08, 0.01, 0.08, 0.09, 0.36, 0.38, 0.39, 0.19, 0.17, 0.01, 0.01, 0.0, 0.0, 0.01, 0.0, 0.0, 0.0, 0.03, 0.0, 0.0, 0.0, 0.0, 0.0, 0.01, 0.19, 0.22, 0.01, 0.03, 0.0], "other_optical_frequencies_cm-1": [70, 71, 115, 128, 133, 161, 172, 176, 181, 195, 204, 208, 215, 223, 230, 281, 296, 298, 301, 303, 317, 351, 368, 403, 691, 714, 717, 720, 723, 724, 861, 866, 874, 1094, 1095, 1104, 1393, 1408, 1427, 1442, 1447, 1449], "highest_polar_longitudinal_frequency_cm-1": 1586}, "ground_state": {"method": "r²SCAN+U", "program": "dft", "energy_above_hull_meV_per_atom": 1, "magnetic_order": "antiferromagnetic"}, "notes_on_the_results": {"notes": ["Of the 5.13 that the ions add to the mean permittivity, 0.75 comes from the vibration at 142 cm⁻¹ (kinetic energy 67% O and 22% Ca), 0.73 from that at 150 cm⁻¹ (66% O and 23% Ca) and 0.54 from that at 138 cm⁻¹ (67% O and 24% Ca). The lowest vibration that adds 0.1 or more is at 125 cm⁻¹ (59% O and 25% Ca), and adds 0.15. The polar vibrations' mean frequency, weighted by what each adds and taken over inverse squares, is 188 cm⁻¹.", "The lowest optical vibration's kinetic energy is 46% O, 28% Fe, 15% Ca and 11% C, and the highest one's 74% C and 26% O.", "The structure's symmetry forbids piezoelectricity.", "For comparison, the crystal was relaxed again and calculated wholly in PBEsol, with a U of 3.5 eV on Fe. Its volume there is 0.7% smaller. Its gap on the k-mesh is then 3.13 eV. That gives a mean electronic permittivity of 3.05 and a static one of 8.49, with the lowest vibration at 68 cm⁻¹. That relaxation, and any run in PBEsol with phonons or Berry phases, count in this record's times, but not in its values.", "The remaining notes are on the crystal's structure and ground state.", "The crystal's relaxation began in space group P-3 with 30 atoms in the primitive cell, and didn't keep that symmetry."]}, "run_times": {"this_property": ["r²SCAN+U finite-difference Γ-point phonons with their ground state (60 atoms, 20 k-points, spin-polarised): 79 min on 16 vCPUs (AMD EPYC).", "r²SCAN+U single point with Berry-phase polarisation, 91 runs (60 atoms, 30 k-points, spin-polarised): 47 s to 5.0 min each on 16 vCPUs, summing to 3.0 h.", "HSE06 single point (60 atoms, 6 k-points, spin-polarised): 23 min on 16 vCPUs (AMD EPYC).", "HSE06 DFPT permittivity and Born charges with their ground state (60 atoms, 6 k-points, further k-points of its own for the field's response, spin-polarised): 13 min on 32 vCPUs (AMD EPYC).", "PBEsol+U single point, 3 runs (60 atoms, spin-polarised): from 22 s (20 k-points) to 59 s (64 k-points) on 16 vCPUs (AMD EPYC), summing to 1.9 min.", "PBEsol+U search for the lowest filling of the orbitals (60 atoms, 6 k-points, spin-polarised, light settings): 76 s on 16 vCPUs (AMD EPYC).", "PBEsol+U relaxation (60 atoms, 20 k-points, spin-polarised, 6 steps): 80 s on 16 vCPUs (AMD EPYC).", "PBEsol+U single point with band energies, 2 runs (60 atoms, 64 k-points, spin-polarised): 57 s (bands at 15 k-points) and 92 s (bands at 53 k-points) on 16 vCPUs (AMD EPYC).", "PBEsol+U DFPT Γ-point phonons, permittivity and Born charges with their ground state (60 atoms, 20 k-points, spin-polarised): 9.3 h on 16 vCPUs (AMD EPYC).", "Together these used 232 vCPU-hours."]}}